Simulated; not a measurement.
{"formula": "MgNiGe2", "space_group": "Cmcm", "property": "Bader charges", "method": {"name": "r²SCAN, with Bader's analysis of the density", "program": "our DFT code", "known_error": "In our tests on over 100 crystals, our DFT code's and VASP's mean charges of an element differed by 0.01 e in the median, and by about 0.3 e at most, in perchlorates, where our DFT code's match a calculation with all the electrons."}, "notes": ["A Bader charge is not an oxidation state: in a salt it's usually smaller, and in an alloy it also counts how the atoms share the space.", "Our own script averages the atoms' charges, and gives any maximum of the density on a bond between two like atoms of a non-metal or metalloid to those atoms.", "Electrons between the atoms, as in an electride, count as an atom's unless the density has a maximum there."], "values": {"mean_charges_e": {"Mg": 1.61, "Ni": -0.75, "Ge": -0.43}, "mean_basin_volumes_Å3": {"Mg": 6.2, "Ni": 15.9, "Ge": 20.2}}, "structure": {"cell": {"a": 3.715, "b": 9.338, "c": 7.196}, "sites": [["Mg", "4c", 0, 0.0648, 0.25], ["Ni", "4c", 0, 0.7848, 0.25], ["Ge", "8f", 0, 0.3556, 0.0448]], "relaxed_in": "r²SCAN", "starting_structure": "a calculated one from the Alexandria database"}, "ground_state": {"method": "r²SCAN", "program": "our DFT code", "energy_above_hull_meV_per_atom": 85, "magnetic_order": "none"}, "run_times": {"this_property": ["Our DFT code, r²SCAN single point with Bader charges (8 atoms, 800 k-points): 35 s on 4 vCPUs (AMD EPYC)."]}}